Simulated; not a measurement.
{"formula": "FeSe2", "space_group": "Pnnm", "property": "relaxed structure and ground state", "method": {"name": "vdW-DF3-opt2", "program": "VASP 6.6.1", "in_general": "The crystal is relaxed with density functional theory in VASP, a plane-wave PAW code, using vdW-DF3-opt2, a nonlocal van der Waals functional, with spin. DFT starts from a learned potential's guess (PET-MAD or PET-OMat) where that lies near the starting structure, and from the starting structure too where the guess goes far. A few collinear magnetic orders are tried wherever a moment survives, and the relaxation keeps the starting symmetry unless such an order lowers it. All this is at 0 K, for perfectly ordered crystals, without zero-point energy, spin–orbit coupling or a Hubbard U. VASP gives the energies, forces and stresses, and our own optimiser moves the atoms and the cell, with the stress corrected for the finite cutoff."}, "values": {"volume_Å3_per_atom": 16.38, "density_g_per_cm3": 7.22, "formation_energy_eV_per_atom": -0.425, "band_gap_eV": 0.32, "least_direct_gap_eV": 0.86, "magnetic_order": "none"}, "structure": {"cell": {"a": 4.783, "b": 5.752, "c": 3.573}, "sites": [["Fe", "2a", 0, 0, 0], ["Se", "4g", 0.2182, 0.3665, 0]], "relaxed_in": "vdW-DF3-opt2", "starting_structure": "a measured one from the Crystallography Open Database", "before_relaxation": {"space_group": "Pnnm", "cell": {"a": 4.788, "b": 5.778, "c": 3.582}, "sites": [["Fe", "2a", 0, 0, 0], ["Se", "4g", 0.2148, 0.3692, 0]]}}, "measured": ["Measured at 198 K: a = 4.788 Å, b = 5.778 Å and c = 3.582 Å (Lavina et al., Crystals, 2018; COD 9017436). The relaxed volume is 0.8% smaller. In the measured cell, the relaxed fractional coordinates put every atom within 0.03 Å of its measured place."], "notes_on_the_results": {"notes": ["Relaxed FeSe₂: space group Pnnm, 6 atoms in the primitive cell, 16.38 Å³ per atom, 7.22 g/cm³", "Neighbours: Fe has 6 Se (2 at 2.35 and 4 at 2.37 Å) [FeSe₆ octahedron, angles 82 to 98°]. Se has 3 Fe (1 at 2.35 and 2 at 2.37 Å) and 1 Se at 2.59 Å. The shortest Fe–Fe distance is 3.57 Å.", "Formation energy: −0.425 eV per atom, from ferromagnetic bcc Fe (space group Im-3m) and trigonal Se (space group P3_121).", "Magnetism: no moments. No lower state came from starting with parallel or opposed spins.", "Band gap (vdW-DF3-opt2): 0.32 eV, indirect, from a point near k = (0.36, 0, 0) to the zone-boundary point k = (0, 0.5, 0.5). The least direct gap is 0.86 eV, at a point near k = (0, 0.43, 0.37). Here k is in the reciprocal axes of the conventional cell."]}, "run_times": {"this_calculation": ["VASP, vdW-DF3-opt2 single point, 13 runs: from 13 s (6 atoms, 90 k-points, light settings) to 5.7 min (12 atoms, 112 k-points, spin-polarised, light settings) on 16 vCPUs, summing to 20 min.", "The learned potential PET-OMat, finite-difference Hessian to precondition DFT's relaxation (6 atoms): 15 s on 4 vCPUs (AMD EPYC).", "VASP, vdW-DF3-opt2 relaxation (6 atoms, 90 k-points, 3 steps): 76 s on 16 vCPUs (AMD EPYC).", "VASP, vdW-DF3-opt2 single point with band energies (6 atoms, 200 k-points, bands at 297 k-points): 2.3 min on 16 vCPUs (AMD EPYC).", "Together these used 6.3 vCPU-hours."]}}